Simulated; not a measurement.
{"formula": "Na3YbCl6", "space_group": "R3", "property": "magnetic ground state among collinear orders", "method": {"name": "r²SCAN+rVV10", "program": "dft", "known_error": "On compounds of Ce, Yb and the actinides in our tests, it told rightly whether a magnet has a net moment or is an antiferromagnet in 29 of 41, and gave moments to 30 of 43 that have no magnetic order. Its competing phases and elements may have used any of our builds. Put on one zero, their energies agreed within 0.13 meV per atom in nine of ten, but about one magnetic run in fifty ended in another state."}, "notes": ["The moments are spins alone, and a site's is that within a sphere whose radius is about 0.4 of its atom's shortest bond.", "The values with spin–orbit coupling rest on a further run, with no atom moved and the spins started along c. All the others leave it out.", "r²SCAN binds trivalent Yb too weakly, by about 0.6 eV for each Yb atom beyond its usual error, and divalent YbCl₂ by 0.4, in our tests against measurement. It also puts Yb's filled 4f levels too high, which narrows the gap of a compound of divalent Yb or closes it.", "Beside the open 4f shell of trivalent Ce, Eu or Yb, the gap in r²SCAN+rVV10 usually opens at the 4f levels, and was 4 to 8 times too narrow in our tests on five oxides.", "With spin–orbit coupling a gap in r²SCAN+rVV10 is usually too narrow, so it needn't be nearer the real one than the gap without."], "caution": "Some of these results are doubtful; see the notes after them.", "values": {"magnetic_order": "antiferromagnetic", "kind_of_order_is_decided_in_this_method": false, "net_moment_μB_per_formula_unit": 0.0, "site_moments_μB": {"Yb": [0.89, -0.89]}, "with_spin_orbit": {"sizes_of_spin_moments_μB": {"Yb": 0.81}}, "without_it_on_the_same_k_points": {"sizes_of_spin_moments_μB": {"Yb": 0.89}}, "list_of_orders": [{"order": "the ground state's order (spins opposed in none of the Yb–Yb pairs at 6.88 Å and all at 7.27 Å)", "energy_meV_per_magnetic_atom": -0.5}, {"order": "spins opposed in 2/3 of the Yb–Yb pairs at 6.88 Å and 2/3 at 7.27 Å", "energy_meV_per_magnetic_atom": -0.3}, {"order": "spins opposed in 2/3 of the Yb–Yb pairs at 6.88 Å and 1/3 at 7.27 Å", "energy_meV_per_magnetic_atom": -0.1}, {"order": "parallel spins", "energy_meV_per_magnetic_atom": 0}]}, "structure": {"cell": {"a": 6.881, "c": 18.278}, "sites": [["Na", "3a", 0, 0, 0], ["Na", "3a", 0, 0, 0.1988], ["Na", "3a", 0, 0, 0.4925], ["Yb", "3a", 0, 0, 0.6915], ["Cl", "9b", 0.0325, 0.3361, 0.7657], ["Cl", "9b", 0.0385, 0.6735, 0.2698]], "relaxed_in": "r²SCAN+rVV10", "starting_structure": "a guess, made by putting other elements into another crystal's structure, and relaxing or resizing it with learned potentials"}, "ground_state": {"method": "r²SCAN+rVV10", "program": "dft", "energy_above_hull_meV_per_atom": 0}, "notes_on_the_results": {"notes": ["By their coarse meshes of k-points, the list's energies can be several meV off.", "The lowest orders that were compared lie within 1 meV per magnetic atom of each other, so in this method the crystal would order only below about 10 K, if at all, unless other pairs of spins couple more strongly.", "The magnetic order is undecided, since the lowest states are too close to rank with confidence. One of them has a net moment of 1.0 μB per formula unit, and the values are for another. Spins are parallel out to 6.88 Å, and opposed in all of the Yb–Yb pairs at 7.27 Å and in all at 10.01 Å. The spins form alternating (001) layers, 6.1 Å apart. With its spins parallel, the net moment is 1.00 μB per formula unit, which counts the spin outside the spheres too.", "This is the lowest state found from five collinear starts. The list's distances and energies, per Yb, are from rougher runs with fewer k-points, on the structure relaxed from parallel spins. With the full k-points, and relaxed only where that promised a gain, this state lies 0.5 meV per Yb below parallel spins. Relaxing this order promised next to no gain, so its structure is the one to which the parallel start relaxed. The gap depends on the order: in r²SCAN+rVV10 and on the same k-points, another state, with a net moment of 1.0 μB per formula unit, has a gap that is 0.08 eV narrower. The list leaves out the state without moments, which lies at +596."]}}